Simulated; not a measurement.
{"film": "amorphous In–Ga oxide (In:Ga = 1:1)", "defect": "a doubly ionised oxygen vacancy", "series": "Oxygen vacancies in whole cells of amorphous In–Ga–Zn oxides, from film to film", "method": "Plane-wave PAW DFT in our DFT code, at the one k-point (¼, ¼, ¼) and at the film's own fixed lattice. r²SCAN found the structures, with the middle of a smooth cutoff at 330 eV in the searches and then at 540 eV. HSE06, DD-PBE0 and HISS are single points at those structures, at 510 eV. DD-PBE0 has 1/ε∞ = 0.275 of exact exchange, by the film's calculated ε∞, and HISS is a double range-separated hybrid. An even number of electrons was relaxed without spin, and then tested for a lower magnetic state in r²SCAN, but not in the hybrids. \"HSE06, relaxed\" has each structure converged again in HSE06. The search alone was at the k-point (½, ½, ½). A site is named by the metals about its O in the perfect film. A vacancy's site is the O's place that is left over when all O are matched to those by the least movement. The vacancy was relaxed at every O, and again with each near O halfway into it. Further starts came from a learned potential, which relaxed nine hard shakes at every O, and annealed the 16 lowest sites for 16 ps at up to 900 K. The neutral vacancy was relaxed at every O and about the lowest ionised forms, with metals drawn together, but had no anneal of its own, which may raise the level. A neutral form counts only if it keeps its electrons, though one that gives them to the conduction band may lie lower. A minimum or a hop wasn't kept if its atoms that move over 0.5 Å (16 or more, for a neutral form) form a chain across the cell, and so join their own images. A glass can relax for good when it's disturbed. So at low or limiting minima the defect was undone and the film relaxed, and any gain of over 0.05 eV was added back there, and at each minimum that is nearer to that film than to the first. That test can miss a gain, so a low site may still owe some of its depth to one. It can also find a gain that a form hadn't taken, which puts that form too high. A vacancy's O was put back in its own place and in other holes, 24 of them for the lowest sites. A minimum's chain across the cell was counted from the first film. But once the search had ended, up to two refused minima of charge +2 were tested further, if they lay over 0.05 eV under the lowest and had no chain as counted from a film that had relaxed for good. Each was kept if it stayed that low after more tests for a gain, and also after allowing for its change against plain vacancies in a cell four times as large. A gain that those tests found was also added back at any kept minimum that is nearer to its film than to every earlier one. The table's energies are r²SCAN single points at 540 eV on the search's structures. An O's lowest minimum may also be one that the search for hops came upon, and the low sites were searched hardest. The cell's lowest were relaxed again at 540 eV. A linear fit of ours, of the hybrids' energies to interatomic distances, then picked any further minima of charge +2 that a hybrid might put under the lowest, and up to three of those were converged too. One was passed over if it lay in another relaxed film, or if its own or a neighbour's undoing showed a gain in r²SCAN, or by that fit one of over half its depth in a hybrid. No value is the fit's. A formation energy has the Fermi level at the same method's conduction edge, with the atoms at rest, counts O from ½O₂ and H from ½H₂, and has Kumagai and Oba's correction for a charge's images, as the mean over the cell's converged structures at that charge. The level is the Fermi level at which the lowest forms that were found at the two charges tie, wherever they lie in the cell. It's counted from that edge, so one in the gap is negative. Lengths, charges and harmonic wavenumbers are r²SCAN's. In, Ga and Zn count as bonded to O within 2.65, 2.35 and 2.5 Å, and to H within 2.45, 2.2 and 2.25. A bond to O is broken or made if it passes that by 0.15 Å on both sides.", "film's_making": "The film is modelled by 8 cubic, periodic and stoichiometric cells of 180 atoms, with no surface and no hydrogen of their own. A learned potential cooled each from a melt, at 10 K/ps from 1,900 to 700 K, at no pressure. r²SCAN relaxed the cells to zero pressure, though a cube keeps a shear stress of about 1 GPa, and aged them: it put a vacancy (neutral, and +2) or a proton at each O, or a hydride beside each metal atom, relaxed, undid that and relaxed again, and kept any form that was over 0.04 eV lower with no O–O or metal–metal bond. A wider search can still find lower ones. A sputtered or ALD film isn't made so, and its structure may differ.", "known_errors": "In six cells of different compositions, r²SCAN's search for the ionised vacancy went on with more starts at every O, about 65% more hops and a longer anneal at 1,000 K, which lowered the lowest site in two, by 0.05 and 0.15 eV (2 and 10% of the long-range barrier). None of those cells was of lowered density. A minimum that is nearer to several relaxed films than to the first takes the greatest of their gains, which may be too much. At the search's own sites every method takes r²SCAN's gain, which the lowest has in about a third of the cells. Some of a site's depth in a hybrid may be a gain of the film's that r²SCAN lacks. The remaining tests were of defects at single sites in such films. Forms in five compositions were relaxed again in cells eight times as large, in r²SCAN at the lower cutoff and with no new search. Some bare vacancies then gave their electrons to the band, and fell by 0.4 to 1.5 eV (30% of r²SCAN's gap or more), so the small cell can hold forms that a film wouldn't. They were all three neutral ones whose filled level lay within 0.3 eV of the conduction edge, three of 13 from there to 0.7, and seven of nine at +1 within 0.6, but none of 13 deeper forms. With electrons kept at the defect, 39 levels moved by 0.05 eV (root mean square; 4% of that gap), and 81 formation energies by 0.06, but 20 others, in which more than five atoms move over 0.5 Å, by 0.18 (15%). At the same structures, 16 r²SCAN levels differed in VASP by 0.04 eV, and 40 formation energies by 0.07 (root mean squares; 3 and 5% of the gap). From each method's conduction edge, 29 levels lay on average 0.57 eV higher in r²SCAN than in the RPA with G₀W₀'s edge, and 0.40 higher in HSE06 (19 and 14% of G₀W₀'s gap). DD-PBE0's and HISS's differed from the RPA's by 2 and 5% of it (root mean squares), though their gaps are 17% wider.", "lab_check": "We found no measured thermodynamic level or formation energy of this defect in an amorphous film, so those and their trends with composition are unchecked. In crystalline ZnO, each method makes the vacancy deep, with no stable +1 charge, as is observed. Its filled level's depth there was 32% (1.0 eV) less than its absorption peak's energy in HSE06, which misses our bar of 0.8 eV, and 9 to 11% less in DD-PBE0 and HISS. With no bar set, 53 neutral vacancies' filled levels in amorphous InGaZnO₄ were compared with the mean optical depths of states in two sorts of transistor, which were put down to vacancies only by comparison with DFT. On average HSE06's were 17 and 31% too shallow, DD-PBE0's 36 and 13% too deep, and HISS's within 15%. HSE06's gap of amorphous InGaZnO₄ is 21% under measured ones, and DD-PBE0's and HISS's are 8 to 9% over.", "cell": {"name": "cell 5", "atoms": "In36 Ga36 O108", "side_Å": 13.21, "film's_density_g/cm³": 6.02, "defects_per_cm³": "4e+20"}, "table_in_r²SCAN": {"columns": "the O that was taken out and its metals; after a plain relaxation, the O whose place is vacant, the furthest move of an atom in Å and the energy; and the energy of the lowest minimum that was found with the first O's place vacant. Energies are in eV, over the table's lowest.", "rows": ["72 In2Ga 72 0.9 2.37 2.35", "73 InGa3 73 1.1 1.28 1.28", "74 InGa2 74 1.4 2.50 2.50", "75 Ga3 75 0.8 2.52 1.85", "76 In3 76 0.8 1.97 1.91", "77 InGa2 77 0.5 3.15 3.04", "78 In2Ga 78 0.7 0.64 0.62", "79 In3 79 0.7 1.86 1.85", "80 In3 80 0.9 0.64 0.50", "81 InGa2 86 1.7 0.88 none", "82 In2Ga 82 0.7 2.25 2.25", "83 In2Ga 83 1.2 0.74 0.72", "84 Ga3 84 0.7 2.33 1.69", "85 In3 85 1.1 1.99 1.99", "86 In2Ga 86 0.6 0.53 0.52", "87 In3Ga 87 1.0 2.58 2.58", "88 In2Ga2 88 0.7 1.80 1.80", "89 In3Ga 142 1.6 1.59 none", "90 In2Ga 130 1.5 1.25 1.19", "91 In2Ga 91 0.4 2.38 1.74", "92 InGa2 92 0.9 2.33 2.33", "93 InGa2 93 1.1 2.16 2.16", "94 InGa2 176 1.6 1.09 0.44", "95 InGa2 95 1.1 2.64 2.64", "96 In3 78 2.5 0.64 0.98", "97 InGa2 97 1.3 1.11 1.11", "99 Ga3 113 2.3 0.75 none", "100 In2Ga 118 1.6 2.22 2.76", "101 In2Ga 101 0.8 0.87 0.87", "102 In3 148 1.5 1.27 1.39", "103 InGa2 123 2.6 1.88 2.50", "104 In2Ga 104 1.1 1.89 1.89", "105 In3 105 1.3 2.16 1.26", "106 Ga3 106 0.8 1.59 1.59", "107 InGa2 107 1.0 1.44 0.95", "108 In3Ga 108 1.1 0.92 0.92", "109 In3Ga 109 1.3 0.35 0.35", "110 In4 110 1.6 1.03 1.03", "111 In3 159 2.6 1.22 none", "112 In3Ga 112 1.4 0.48 0.48", "113 In2Ga 113 1.1 1.10 0.71", "114 In3 114 0.9 1.30 1.21", "115 In2Ga2 115 0.8 2.01 1.70", "116 In3 116 1.0 2.21 2.21", "117 In3Ga 135 1.7 0.75 none", "118 Ga3 118 1.0 2.68 2.01", "119 InGa2 119 0.8 1.57 1.54", "120 In2Ga 120 1.1 1.70 1.27", "121 InGa2 121 0.7 3.02 1.93", "122 In2Ga2 153 2.8 1.35 none", "123 In3 123 0.5 1.94 1.74", "124 In2Ga 124 0.7 3.03 3.03", "125 InGa2 125 1.4 2.50 2.50", "126 In2Ga 126 1.2 0.90 0.87", "127 InGa2 127 1.3 3.22 3.22", "128 In3 110 1.7 1.03 none", "129 In2Ga2 129 0.7 2.83 2.56", "130 InGa2 130 0.8 1.24 1.24", "131 In2Ga 131 1.1 2.52 2.51", "132 In2Ga2 132 0.9 1.93 1.55", "133 In2Ga 133 1.1 2.97 2.97", "134 In4 96 1.5 1.33 none", "135 In3Ga 135 1.3 0.81 0.59", "136 In5 78 3.6 0.64 2.65", "137 Ga3 138 1.8 2.02 3.00", "138 Ga3 138 0.9 0.78 0.72", "139 In2Ga 139 0.8 2.25 2.25", "140 In2Ga2 140 0.8 2.28 2.28", "141 InGa2 141 0.7 1.48 1.48", "142 In4 142 0.7 1.48 1.41", "143 InGa2 143 1.1 2.28 2.28", "144 In2Ga 144 1.4 1.73 1.73", "145 In3 145 0.7 1.78 1.55", "146 Ga4 146 0.7 2.28 2.10", "147 In2Ga2 147 0.7 3.26 3.26", "148 In3Ga 148 1.1 1.27 0.00", "149 In4 149 1.1 0.34 0.34", "150 InGa2 150 1.3 0.38 0.36", "151 In2Ga 151 0.4 1.58 1.22", "152 InGa2 152 1.2 2.88 2.88", "153 InGa3 153 1.0 1.35 1.27", "154 In2Ga 154 0.5 2.11 1.08", "155 In2Ga 155 1.1 1.67 1.59", "156 In2Ga 156 0.9 1.07 0.32", "157 InGa2 157 1.5 2.92 2.80", "158 InGa3 158 0.7 2.04 1.70", "159 In2Ga2 159 0.6 1.21 1.01", "160 InGa2 160 0.8 1.84 1.57", "161 In2Ga 161 0.8 2.28 2.28", "162 In2Ga 162 1.2 1.85 1.85", "163 In2Ga 163 0.9 0.48 0.32", "164 InGa2 164 1.0 1.91 1.49", "165 In2Ga 165 0.6 1.36 1.36", "166 In2Ga 166 1.3 2.72 2.72", "167 In2Ga 167 0.9 3.07 3.07", "168 Ga4 168 1.0 2.50 2.50", "169 In2Ga 169 1.6 1.96 1.70", "170 Ga3 170 1.3 1.92 1.52", "171 Ga3 171 0.6 2.28 2.07", "172 InGa2 172 0.7 2.80 1.97", "173 Ga3 173 1.1 2.44 2.44", "174 InGa2 174 1.0 1.04 0.89", "175 In2Ga 107 2.1 1.32 none", "176 InGa3 176 0.9 1.10 0.74", "177 InGa2 177 1.1 2.93 2.93", "178 Ga3 178 1.8 3.39 2.81", "179 In2Ga2 179 0.9 0.58 0.58"], "after_a_plain_relaxation": {"mean_eV": 1.76, "standard_deviation_eV": 0.78, "mean_by_metals_eV": {"In4": "1.05 at 4 sites", "In3Ga": "1.09 at 8 sites", "InGa3": "1.44 at 4 sites", "In3": "1.54 at 13 sites", "In2Ga": "1.76 at 30 sites", "In2Ga2": "1.92 at 9 sites", "InGa2": "2.05 at 25 sites", "Ga3": "2.06 at 11 sites"}}}, "O_whose_plain_relaxation_failed_or_spanned_the_cell": {"In3": 1}, "cell's_gap_eV": {"r²SCAN": 1.53, "HSE06": 2.55, "DD-PBE0": 3.49, "HISS": 3.51, "HSE06, relaxed": 2.64}, "lowest_at_charge_+2": [{"site": "O 148 (In3Ga)", "its_metals_in_the_perfect_film_(and_how_many_O_each_has)": "Ga at 1.87 Å (4 O), In at 2.16 Å (6 O), In at 2.21 Å (5 O), In at 2.35 Å (5 O)", "film's_change": {"furthest_move": "O by 1.63 Å", "move_over_0.5_Å": "13 O, 4 Ga and 3 In", "bonds_broken": "4 In–O and 5 Ga–O", "bonds_made": "9 In–O and 5 Ga–O"}, "atoms_within_3.5_Å_xyz": "O -0.74 -1.16 -1.00; O 0.37 0.13 1.77; Ga 1.44 1.15 0.64; In -1.53 -0.61 1.08; O 1.50 0.60 -1.16; In -0.42 0.96 -2.06; In 1.20 -2.05 -0.97; O -0.68 2.78 -1.03; O -2.39 1.44 1.26; O -0.87 -2.68 1.43; O 1.45 2.90 1.20; O 2.84 -2.00 0.24", "formation_energy_eV": {"r²SCAN": 1.72, "HSE06": 2.11, "DD-PBE0": 2.98, "HISS": 3.37, "HSE06, relaxed": 2.19}}, {"site": "O 148 (In3Ga)", "its_metals_in_the_perfect_film_(and_how_many_O_each_has)": "Ga at 1.87 Å (4 O), In at 2.16 Å (6 O), In at 2.21 Å (5 O), In at 2.35 Å (5 O)", "film's_change": {"furthest_move": "O by 1.58 Å", "move_over_0.5_Å": "15 O, 5 Ga and 3 In", "bonds_broken": "5 In–O and 5 Ga–O", "bonds_made": "10 In–O and 4 Ga–O"}, "atoms_within_3.5_Å_xyz": "O -0.68 -1.20 -1.02; O 0.42 0.07 1.76; Ga 1.45 1.12 0.63; In -1.49 -0.64 1.07; O 1.49 0.66 -1.18; In -0.46 0.94 -2.06; In 1.18 -2.17 -0.97; O -2.37 1.39 1.24; O -0.77 2.79 -1.09; O -0.87 -2.72 1.41; O 1.44 2.88 1.16; O 2.82 -1.99 0.23", "formation_energy_eV": {"r²SCAN": 1.74, "HSE06": 2.14, "DD-PBE0": 3.0, "HISS": 3.36, "HSE06, relaxed": 2.21}}], "lowest_at_charge_0,_from_228_starts": [{"site": "O 128 (In3)", "trapped_electrons": {"of_the_highest_filled_level": "In with 3 O has 26% (and gains 0.77 e), In with 5 O has 13% (and gains 0.35 e)", "closest_of_those_metals": "In–In at 3.01 Å, against 3.63 in the perfect film"}, "film's_change": {"furthest_move": "In by 0.68 Å", "move_over_0.5_Å": "3 In and 1 O", "bonds_broken": "1 In–O", "bonds_made": "1 In–O and 3 Ga–O"}, "atoms_within_3.5_Å_xyz": "In 1.20 -0.60 0.82; In -0.06 -0.58 -1.91; O -1.57 1.10 -1.53; Ga -0.83 2.39 -0.43; O -1.37 1.80 1.21; O 0.68 0.61 2.64; In -2.43 0.07 1.58; O -1.60 -1.85 1.57; O 0.99 2.73 -0.37; O -1.02 -2.53 -1.25; O 2.21 -2.47 -0.09", "formation_energy_eV": {"r²SCAN": 2.82, "HSE06": 2.55, "DD-PBE0": 2.61, "HISS": 3.01, "HSE06, relaxed": 2.54}}, {"site": "O 116 (In3)", "trapped_electrons": {"of_the_highest_filled_level": "In with 4 O has 21% (and gains 0.62 e), In with 4 O has 17% (and gains 0.50 e)", "closest_of_those_metals": "In–In at 2.87 Å, against 3.60 in the perfect film"}, "film's_change": {"furthest_move": "In by 0.38 Å"}, "atoms_within_3.5_Å_xyz": "In -0.21 1.61 -0.44; In 0.46 -1.08 -1.22; In -2.07 -0.18 1.53; O -1.43 1.76 1.40; O 2.52 -1.18 -0.13; O -0.61 -1.28 2.45; O -2.49 -1.42 -0.07; O 1.46 0.83 2.44; Ga 2.67 0.03 1.29; O -0.01 -2.99 -0.56; O -1.00 -0.99 -2.89; O 0.82 3.23 0.39; O 1.56 1.90 -2.30; O -2.96 1.15 -1.18", "formation_energy_eV": {"r²SCAN": 2.93, "HSE06": 2.66, "DD-PBE0": 2.7, "HISS": 3.0, "HSE06, relaxed": 2.67}}], "level_(+2/0)_from_the_conduction_edge_eV": {"r²SCAN": 0.55, "HSE06": 0.22, "DD-PBE0": -0.18, "HISS": -0.18, "HSE06, relaxed": 0.18}, "methods_agree_on_its_sign": false, "notes": ["In the search, the defect was undone at 28 minima of charge +2, and the film gained under 0.05 eV at each.", "Of the minima that the fit picked, 1 was passed over for a likely gain of the film's, which wasn't added back."], "run_times": ["rough r²SCAN relaxations of a search, in our DFT code, 133 runs (179 atoms): 182 to 2,670 s each on 4 vCPUs (AMD EPYC, Intel Xeon).", "relaxations with a learned potential, and not DFT, 2 runs (179 atoms): 114 to 128 s each on one shared H100.", "anneals by molecular dynamics, and relaxations with a learned potential, and not DFT, 2 runs (179 atoms): 147 to 163 s each on one shared H100.", "r²SCAN single points at the search's sites, with the search for lower states, in our DFT code, 7 runs (179 atoms): 66 to 128 s each on one H100.", "r²SCAN relaxation and single point, in our DFT code, 5 runs (179 to 180 atoms): 322 to 1,094 s each on 8 vCPUs (AMD EPYC, Intel Xeon).", "single points in HSE06, DD-PBE0, HISS, with the search for lower states, in our DFT code, 13 runs (179 atoms): 41 to 67 s each on one H100.", "HSE06 relaxation and single point, in our DFT code, 4 runs (179 atoms): 24 to 36 s each on one H100.", "single points in HSE06, DD-PBE0, HISS, with the search for lower states, in our DFT code (180 atoms): 41 s on one H200.", "HSE06 relaxation and single point, in our DFT code (180 atoms): 33 s on one H200.", "rough r²SCAN relaxations of a search, in our DFT code (180 atoms): 52 s on 8 vCPUs (AMD EPYC).", "single points in r²SCAN, HSE06, DD-PBE0, HISS, with the search for lower states, in our DFT code (180 atoms): 144 s on one H200.", "single points in HSE06, with the search for lower states, in our DFT code (180 atoms): 40 s on one H200.", "the whole cell's rough r²SCAN force constants, by finite differences, in our DFT code, 11 runs (179 atoms): 137 to 198 s each on one H100.", "r²SCAN saddle search and single point, in our DFT code, 9 runs (179 atoms): 291 to 910 s each on 8 vCPUs (AMD EPYC, Intel Xeon).", "HSE06 saddle search and single point, in our DFT code, 9 runs (179 atoms): 31 to 45 s each on one H100.", "the molecule O₂ in each method, in our DFT code (2 atoms): 256 s on 8 vCPUs (AMD EPYC)."]}